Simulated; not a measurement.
{"formula": "LiCuCO3", "space_group": "Ibca", "property": "spin–orbit splittings at the band edges", "method": {"name": "r²SCAN with spin–orbit coupling", "program": "dft", "known_error": "In our tests on 11 semiconductors with no atom heavier than tellurium, r²SCAN's split-off energies were typically 5% under the measured ones (in Carrier and Wei, arXiv:cond-mat/0403409), while its gaps are usually too narrow, and its spin splittings have had only one test against measurement (Sakano et al., arXiv:1205.3005)."}, "notes": ["The bands, and so the gap, were made self-consistent with spin–orbit coupling, with no atom moved.", "The crystal has an inversion, which with time reversal keeps every level twofold, so no band's spins are split.", "Coordinates of k are in the reciprocal axes of the conventional cell.", "The remaining notes are on the crystal's structure and ground state.", "r²SCAN binds monovalent Cu in oxides too weakly against divalent Cu and the metal, by about 0.1 eV for each Cu atom in our test against measurement. So it makes Cu₂O unstable against CuO and Cu, though the real one is stable.", "r²SCAN puts Cu's and Ag's filled d levels too high, so such a compound's gap is typically 0.8 to 1.5 eV too narrow, and can close."], "caution": "The crystal's structure or ground state is in some doubt; see the notes after the results.", "structure": {"cell": {"a": 5.44, "b": 5.627, "c": 16.625}, "sites": [["Li", "8c", 0.2456, 0, 0.25], ["Cu", "8d", 0.25, 0.1363, 0], ["C", "8e", 0, 0.25, 0.1422], ["O", "8e", 0, 0.25, 0.2207], ["O", "16f", 0.1674, 0.1289, 0.1075]], "relaxed_in": "r²SCAN", "starting_structure": "a calculated one from the Materials Project"}, "values": {"r²SCAN_gap_without_the_coupling_eV": 2.9, "r²SCAN_gap_with_the_coupling_eV": 2.9, "valence_top_at": "near k = (0.42, 0, 0.08)", "conduction_bottom_at": "Γ", "valence_spin_splitting_meV": 0, "valence_spin_splitting_coefficient_α_eV_Å": 0, "conduction_spin_splitting_meV": 0, "conduction_spin_splitting_coefficient_α_eV_Å": 0}, "ground_state": {"method": "r²SCAN", "program": "dft", "energy_above_hull_meV_per_atom": 56, "magnetic_order": "none"}, "notes_on_the_results": {"notes": ["Without the coupling, neither edge is a threefold level that lies clear of the other bands, so no split-off energy is given.", "The remaining notes are on the crystal's structure and ground state.", "Another structure of this formula, one from the Materials Project in space group P2_1/c, lies 21 meV per atom below the crystal."]}, "run_times": {"this_property": ["r²SCAN+SOC single point with band energies (24 atoms, 36 k-points, with a search for the band edges over many further k-points): 17 s on 16 vCPUs (Intel Xeon)."]}}